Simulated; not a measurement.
{"formula": "ZrPtIn2", "space_group": "Cmcm", "property": "electric field gradients and quadrupole couplings", "method": {"name": "r²SCAN", "program": "dft", "known_error": "These runs use's own PAW data, which differ from the ground state's."}, "notes": ["The gradients are for atoms at rest. Vzz is the tensor's principal value of largest size. A coupling is the size of eQVzz/h, for the isotope's tabulated quadrupole moment Q (Stone, IAEA, INDC(NDS)-0833, 2021).", "Spin–orbit coupling is left out, which can move the gradients at and beside Pt and In. In our tests it moved some heavy elements' by next to nothing, and Bi's in Bi₂Se₃ by over half.", "We haven't compared a gradient at Pt with measurement, so the known error doesn't cover it."], "caution": "Some of these results are doubtful; see the notes after them.", "structure": {"cell": {"a": 4.216, "b": 10.259, "c": 7.549}, "sites": [["Zr", "4c", 0, 0.0667, 0.25], ["Pt", "4c", 0, 0.7754, 0.25], ["In", "8f", 0, 0.3679, 0.0502]], "relaxed_in": "r²SCAN", "starting_structure": "a guess, made by putting other elements into a known structure and scaling its cell"}, "values": {"sites": {"Zr": {"Vzz_1e21_V_per_m2": 6.84, "asymmetry": 0.54, "isotope": "91Zr", "quadrupole_coupling_size_MHz": 29.1, "highest_NQR_line_MHz": 8.31}, "Pt": {"Vzz_1e21_V_per_m2": 13.8, "asymmetry": 0.62, "Vzz_axis": "along c"}, "In": {"Vzz_1e21_V_per_m2": 6.99, "asymmetry": 0.22, "isotope": "115In", "quadrupole_coupling_size_MHz": 131, "highest_NQR_line_MHz": 21.7}}}, "ground_state": {"method": "r²SCAN", "program": "dft", "energy_above_hull_meV_per_atom": 123, "magnetic_order": "none"}, "notes_on_the_results": {"notes": ["By Löwdin's projections in the DFT code, Pt's d orbitals hold 9.02 electrons, and dxy + dx²−y² − (dxz + dyz)/2 − dz² is −0.01, with z along the axis of Vzz. These counts move charge from anions to cations, so they compare only between sites with like neighbours, and to about 0.03 electron. A positive imbalance makes Vzz more positive, but uneven p orbitals, which aren't counted, often outweigh it.", "The gradient at Pt is what is left of large parts that cancel.", "At Zr and In, a coarser mesh of k-points may change the gradient by up to a quarter, or by 0.04 × 10²¹ V/m² where it is small."]}, "run_times": {"this_property": ["r²SCAN single point with electric field gradients (8 atoms, 2,520 k-points): 2.8 min on 4 vCPUs (Intel Xeon).", "r²SCAN single point with electric field gradients on a coarser k-mesh as a check (8 atoms, 1,344 k-points): 77 s on 4 vCPUs (Intel Xeon).", "r²SCAN single point (8 atoms, 540 k-points): 45 s on 4 vCPUs (Intel Xeon).", "Together these used 19 vCPU-minutes."]}}